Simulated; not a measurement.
{"formula": "Hf3Co6Si2", "space_group": "Im-3m", "property": "relaxed structure and formation energy", "method": {"name": "r²SCAN", "program": "dft", "known_error": "On magnetic metals in our tests, it missed measured formation enthalpies by 0.08 eV per atom and volumes by 2% on average. Its competing phases and elements may have used any of our builds. Put on one zero, their energies agreed within 0.13 meV per atom in nine of ten, but about one magnetic run in fifty ended in another state."}, "notes": ["A learned potential took the relaxation's first steps, and DFT finished it. No distortion of lower symmetry was looked for, except any that an order of spins or orbitals brings, so the crystal may be unstable against one.", "The values with spin–orbit coupling rest on a further run, with no atom moved and the spins started along c. All the others leave it out.", "The hull is built from a list of measured and predicted phases of these elements, in the same method. Most of those were relaxed by a learned potential and then loosely by DFT, which in a few left the potential's cell as it was.", "In our tests the cohesive energies of 22 transition metals missed by 0.4 eV per atom on average, and a compound carries its elements' errors in proportion.", "The states at the Fermi level are averaged over about 0.1 eV.", "The formation energy is relative to hcp Hf, ferromagnetic fcc Co (lower in r²SCAN than its usual form) and diamond Si.", "Our list of phases has no other structure of this formula, so none was compared.", "r²SCAN puts the magnetic metals Cr, Fe and Co too low in energy beside many of their compounds, so one that has been made can seem unstable, most of all where that element is among its competing phases. In our tests, the formation energies of CoSb, Co₂P, Zr₂Co, HfCo₂, FeGe, FeSi and Cr₃Si lay about 0.1 to 0.2 eV per atom above measured ones, but those of Pt's alloys with Cr or Fe (CrPt₃, FePt, FePt₃ and Fe₃Pt) lay about as far below.", "r²SCAN can give a metal moments that are too large, or that the real one lacks, and can choose the wrong order."], "structure": {"cell": {"a": 8.364}, "sites": [["Hf", "12e", 0.2805, 0, 0], ["Co", "24h", 0, 0.3403, 0.3403], ["Si", "8c", 0.25, 0.25, 0.25]], "relaxed_in": "r²SCAN", "before_relaxation": {"source": "a calculated one from the Alexandria database", "space_group": "Im-3m", "cell": {"a": 8.381}, "sites": [["Hf", "12e", 0.2796, 0, 0], ["Co", "24h", 0, 0.344, 0.344], ["Si", "8c", 0.25, 0.25, 0.25]]}}, "values": {"formation_energy_eV_per_atom": -0.501, "energy_above_hull_meV_per_atom": 52, "cohesive_energy_eV_per_atom": 5.66, "band_gap_eV": 0.0, "states_at_fermi_level_per_eV_per_atom": 0.7, "unenhanced_sommerfeld_coefficient_mJ_per_K2_per_mol_of_atoms": 1.64, "density_g_per_cm3": 10.73, "volume_Å3_per_atom": 13.3, "magnetic_order": "ferromagnetic", "kind_of_order_is_decided_in_this_method": true, "net_moment_μB_per_formula_unit": 4.35, "formation_energy_with_spin_orbit_eV_per_atom": -0.505, "band_gap_with_spin_orbit_eV": 0.0, "states_at_fermi_level_with_spin_orbit_per_eV_per_atom": 0.7, "dimensions_of_bonding": 3, "is_polar": false, "nearest_neighbours_Å": {"Co–Si": 2.35, "Hf–Co": 2.63}, "neighbours": {"Hf": "8 Co (4 at 2.63 and 4 at 2.89 Å), 4 Si at 2.97 Å and 4 Hf at 3.32 Å", "Co": "2 Si at 2.35 Å, 6 Co (4 at 2.42 and 2 at 2.67 Å) and 4 Hf (2 at 2.63 and 2 at 2.89 Å)", "Si": "6 Co at 2.35 Å and 6 Hf at 2.97 Å [icosahedron]"}, "lowest_mixture_of_other_formulas": [{"formula": "Hf6Co16Si7", "space_group": "Fm-3m", "share_of_atoms": 0.753, "formation_energy_eV_per_atom": -0.605, "structure_is_from": "the Materials Project"}, {"formula": "HfCo", "space_group": "Pm-3m", "share_of_atoms": 0.225, "formation_energy_eV_per_atom": -0.412, "structure_is_from": "the Materials Project"}, {"formula": "Hf6Co23", "space_group": "Fm-3m", "share_of_atoms": 0.022, "formation_energy_eV_per_atom": -0.211, "structure_is_from": "the Materials Project"}], "energy_above_that_mixture_meV_per_atom": 52}, "notes_on_the_results": {"notes": ["The relaxed crystal is itself among the listed phases, one from Alexandria."]}, "run_times": {"relaxation_and_ground_state": ["The learned potential PET-OMat, first guess at the structure, which DFT may not use (22 atoms): 10 s on 4 vCPUs (AMD EPYC).", "r²SCAN single point, 2 runs (22 atoms): 15 s (6×6×6 k-mesh, light settings) and 22 s (32 k-points, spin-polarised) on 4 vCPUs (Intel Xeon).", "r²SCAN single point, 15 runs (spin-polarised): from 11 s (22 atoms, 6×6×6 k-mesh, light settings) to 7.3 min (88 atoms, 128 k-points) on 16 vCPUs, summing to 33 min.", "r²SCAN relaxation, 7 runs (spin-polarised): from 28 s (22 atoms, 5×5×5 k-mesh, 6 steps) to 18 min (88 atoms, 128 k-points, 6 steps) on 16 vCPUs, summing to 31 min.", "r²SCAN single point (22 atoms, 6×6×6 k-mesh, spin-polarised, light settings): 12 min on 16 vCPUs (Intel Xeon).", "r²SCAN single point with band energies (22 atoms, 8×8×8 k-mesh, bands at 47 k-points, spin-polarised): 44 s on 16 vCPUs (Intel Xeon).", "r²SCAN single point with density of states (22 atoms, 4×4×4 k-mesh, 8×8×8 k-mesh for the density of states, spin-polarised): 21 s on 16 vCPUs (Intel Xeon).", "r²SCAN+SOC single point with density of states (22 atoms, 4×4×4 k-mesh, 8×8×8 k-mesh for the density of states): 2.5 min on 16 vCPUs (Intel Xeon).", "Together these used 21 vCPU-hours."]}}